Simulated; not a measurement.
{"formula": "Co7Ga", "space_group": "Fm-3m", "property": "optical response and colour of a metal", "method": {"name": "r²SCAN", "program": "dft", "known_error": "In our tests on 21 metals, its reflectance near 633 nm missed the measured one by 4 percentage points in the median, but by 19 to 28 in copper, TiN and AuAl₂, and in an earlier test by 38 in VN."}, "notes": ["The spectrum is that of independent particles, without local fields or spin–orbit coupling. The free electrons' damping isn't calculated, but taken as 0.1 eV. The transitions between bands are smeared by 0.1 eV, and their lifetimes, which would smooth peaks and dips, are left out.", "A reflectance is a flat surface's at normal incidence, and the colour is that of its mirror reflection in daylight. They and ε are means over polarisations. The film is free-standing and has that mean ε, and the sunlight is AM1.5G. The sphere is far smaller than the wavelength, and a value for a range is a mean over photon energy.", "These are the figures of the magnetic order that is given, and can change much with that order. The plasma energy and colour can be far off if the moments are false.", "The lowest plasmon is taken as the first energy at which ε₁ rises through zero with an ε₂ under 2, or under 5 if that zero is sharp. The strongest peak of energy loss can lie far higher. Over 8 eV ε₁ often grazes zero, so the plasmon can be many eV wide, and another zero could have counted. Its energy hasn't been tested against measurement.", "The remaining notes are on the crystal's structure and ground state.", "r²SCAN puts the magnetic metals Cr, Fe and Co too low in energy beside many of their compounds, so one that has been made can seem unstable, most of all where that element is among its competing phases.", "r²SCAN can give a metal moments that are too large, or that the real one lacks, and can choose the wrong order."], "values": {"unscreened_plasma_energy_of_free_electrons_eV": 4.42, "lowest_plasmon_eV": 12.81, "interband_onset_eV": null, "reflectance_percent": {"450 nm": 55, "550 nm": 58, "633 nm": 66, "650 nm": 67}, "permittivity_at_633_nm": {"ε1": -11, "ε2": 19}, "interband_ε2": {"0.5 eV": 151, "0.75 eV": 81, "1 eV": 51, "1.25 eV": 32, "1.5 eV": 27, "2 eV": 18, "3 eV": 14, "5 eV": 5.6}, "plasmonic_quality_−ε1/ε2_at_633_nm": 0.58, "colour_CIELAB": {"L*": 82, "a*": 3, "b*": 4, "C*": 5}, "sunlight_absorbed_by_an_opaque_piece_percent": 32, "daylight_through_a_10_nm_film_percent": 25, "absorption_of_a_small_sphere_in_water_um2_per_um3": {"400 to 700 nm": 16, "700 to 1350 nm": 3.7}, "mean_interband_ε2_from_800_to_2500_nm": 59}, "structure": {"cell": {"a": 7.099}, "sites": [["Co", "4a", 0, 0, 0], ["Co", "24d", 0, 0.25, 0.25], ["Ga", "4b", 0.5, 0.5, 0.5]], "relaxed_in": "r²SCAN", "starting_structure": "a guess, made by putting other elements into a known structure and scaling its cell"}, "ground_state": {"method": "r²SCAN", "program": "dft", "energy_above_hull_meV_per_atom": 50, "magnetic_order": "ferromagnetic"}, "notes_on_the_results": {"notes": ["With the transitions between bands, the lowest plasmon lies at 12.81 eV, where the mean ε₁ rises through zero and ε₂, with the free electrons' part, is 1.9.", "The mean ε₂ of the transitions between bands is already over 1 at 0.3 eV, the lowest energy that is looked at, so no onset is given. A clear window, in which it stays under 1 just above the plasmon, is looked for only where the plasmon lies under 5 eV.", "The absorption of a small sphere of it in water has no strong, clear peak between 0.5 and 5 eV, but rises to 83 μm² per μm³ by 5 eV. The sphere's plasmon needs ε₁ near −3.5 and a small ε₂."]}, "run_times": {"this_property": ["r²SCAN single point with independent-particle optics (8 atoms, 1,024 k-points, 65 empty bands, spin-polarised): 13 min on 4 vCPUs (AMD EPYC)."]}}